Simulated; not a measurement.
{"formula": "La3Pt2Ga3", "space_group": "Cmcm", "property": "plasma frequency and Fermi velocity", "method": {"name": "r²SCAN", "program": "The DFT code and BoltzTraP2 26.3.1", "known_error": "In our tests on 28 metals, its plasma frequencies missed the measured ones by 13% in the median and were mostly too high, most of all in the magnets Fe and FeSn, at 1.7 and 2.6 times the measured."}, "notes": ["BoltzTraP2 interpolated the bands from 1725 irreducible k-points. The sums over the Fermi surface are at 300 K, without spin–orbit coupling. The plasma frequency is Drude's, unscreened. All electrons are taken to have one mean free path λ, which isn't calculated. Correlations that make electrons heavier are left out."], "caution": "The crystal's structure or ground state is in some doubt; see the notes after the results.", "structure": {"cell": {"a": 4.317, "b": 11.356, "c": 15.96}, "sites": [["La", "4c", 0, 0.087, 0.25], ["La", "8f", 0, 0.3561, 0.093], ["Pt", "8f", 0, 0.3445, 0.6195], ["Ga", "4c", 0, 0.7995, 0.25], ["Ga", "8f", 0, 0.0761, 0.0536]], "relaxed_in": "r²SCAN", "starting_structure": "a calculated one from the Alexandria database"}, "values": {"plasma_frequency_eV": 3.0, "rms_fermi_velocity_1e5_m_per_s": 3.63, "resistivity_times_mean_free_path_1e-16_ohm_m2": 21.6, "lowest_plasma_frequency_eV": 2.26, "highest_plasma_frequency_eV": 4.07, "resistivity_times_mean_free_path_along_best_axis_1e-16_ohm_m2": 12.3, "resistivity_times_mean_free_path_along_worst_axis_1e-16_ohm_m2": 35.3}, "ground_state": {"method": "r²SCAN", "program": "dft", "energy_above_hull_meV_per_atom": 52, "magnetic_order": "none"}, "notes_on_the_results": {"notes": ["The plasma frequency is 4.07 eV along a, 2.32 along b and 2.26 along c, with a root mean square of 3.00. On their own k-mesh, these sums have 0.64 states per eV and atom at the Fermi level.", "The resistivity times λ is 12.3 × 10⁻¹⁶ Ω m² along a, 34.5 along c and 35.3 along b, with a harmonic mean of 21.6.", "The remaining notes are on the crystal's structure and ground state.", "The crystal's relaxation moved far from the starting structure."]}, "run_times": {"this_property": ["r²SCAN single point with band energies, 10 runs (16 atoms, 120 k-points): from 41 s (bands at 50 k-points) to 2.4 min (bands at 320 k-points) on 16 vCPUs (Intel Xeon), summing to 16 min.", "BoltzTraP2, band interpolation and Boltzmann transport, 5 runs (16 atoms, 11 bands): from 3 s (50 irreducible k-points) to 14 s (1,725 irreducible k-points) on 4 vCPUs (Intel Xeon), summing to 27 s.", "Together these used 4.4 vCPU-hours."]}}